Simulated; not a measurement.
{"formula": "La4Si2O7Se3", "space_group": "I4_1/amd", "property": "vacancy", "of": {"defect": "Se vacancy", "site": ["Se", "4a", 0, 0.75, 0.125], "charge": 0}, "method": {"name": "r²SCAN supercell, relaxed in a fixed cell", "program": "dft", "known_error": "In 25 pure metals the vacancy's energy was 0.3 eV from the measured one on average and up to 1.1 eV off, and five vacancies other than O's in compounds with a gap were 0.2 to 1.1 eV too low; no alloy or metallic compound was checked, and of magnetic compounds only two oxides, whose O vacancies were 0.3 and 0.9 eV too high."}, "notes": ["It is in a supercell of 64 atoms that repeats every 11.4 Å.", "In the compound the chemical potential of Se is at most its element's, and wherever it is lower, the vacancy costs less by as much.", "Only the neutral defect was calculated, though in a crystal with a gap a charged one may cost less.", "An element's sites are numbered in the order in which the structure lists them.", "The remaining notes are on the crystal's structure and ground state.", "The gap in r²SCAN is typically 20 to 30% too narrow, by our tests."], "values": {"formation_energy_with_its_atom_put_in_its_element_eV": 4.4, "the_same_with_no_atom_moved_eV": 4.48, "element_as": "trigonal Se (space group P3_121)", "change_of_net_moment_muB": 0.0}, "structure": {"origin_choice": 2, "cell": {"a": 12.307, "c": 14.75}, "sites": [["La", "16g", 0.1719, 0.4219, 0.875], ["La", "16h", 0, 0.0094, 0.3343], ["Si", "16h", 0, 0.1266, 0.0944], ["O", "8e", 0, 0.25, 0.1376], ["O", "16h", 0, 0.0274, 0.1698], ["O", "32i", 0.1155, 0.1098, 0.0421], ["Se", "4a", 0, 0.75, 0.125], ["Se", "4b", 0, 0.25, 0.375], ["Se", "16f", 0.3529, 0, 0]], "relaxed_in": "r²SCAN", "starting_structure": "a calculated one from the Materials Project"}, "ground_state": {"method": "r²SCAN", "program": "dft", "energy_above_hull_meV_per_atom": 0, "magnetic_order": "none"}, "notes_on_the_results": {"notes": ["Of the sites that DFT relaxed, the cheapest is Se1.", "Relaxing moves the nearest atoms: 4 La by 0.03 Å inwards; 12 O by 0.05 Å inwards on average; 4 Si by 0.02 Å inwards.", "The crystal's gap in r²SCAN is 2.71 eV, and the vacancy leaves 2.0 electrons in it, about 2.4 eV above the valence band.", "A learned potential (PET-OMat) gave DFT its first guesses, and found no other low minimum by pushing the atoms around this vacancy. Also relaxed: Se3, 0.11 eV higher (its largest move is O's 0.13 Å and its highest filled level lies about 1.9 eV above the valence band); Se2, 0.52 eV higher (its largest move is Se's 0.07 Å and its highest filled level lies about 2.3 eV above the valence band)."]}, "run_times": {"this_property": ["The learned potential PET-OMat, relaxations of a supercell with a vacancy (63 atoms, 3 defect positions): 60 s on 16 vCPUs (AMD EPYC).", "r²SCAN relaxation in a fixed cell, 4 runs (2×2×2 k-mesh): from 16 s (64 atoms, 5 steps) to 39 s (63 atoms, 6 steps) on 16 vCPUs (AMD EPYC), summing to 1.8 min.", "r²SCAN single point, 10 runs: from 15 s (64 atoms, 16 k-points) to 29 s (63 atoms, 2×2×2 k-mesh, spin-polarised) on 16 vCPUs (AMD EPYC), summing to 3.6 min.", "r²SCAN single point, 3 runs (2×2×2 k-mesh): from 23 s (64 atoms) to 34 s (63 atoms) on 4 vCPUs (AMD EPYC), summing to 91 s.", "Together these used 1.8 vCPU-hours.", "Its runs, timed or not, include those on the perfect crystal, but not any shared ones behind its element's energy."]}}